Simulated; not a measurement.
{"formula": "Cs3Li2PuBr9", "space_group": "P-3m1", "property": "orbital make-up of the electronic states", "method": {"name": "r²SCAN+U (U = 1 eV on Pu), with Löwdin's projections of the states", "program": "dft", "known_error": "We haven't tested it with a U on an f shell, and without a U another choice of orbitals often changes a share by 10 to 60% of itself, and typically moves a centre by 0.1 eV, or by 0.3 for an early metal's d and 0.7 for a metal's p."}, "notes": ["The DFT code projects the states on free atoms' orbitals, made orthogonal by Löwdin's method, and our own script averages over energy, so counts and shares are approximate.", "A shell's centre is the mean energy of the middle 80% of its filled states, over all its element's atoms, and its marks are the means around their 10% and 90% points. Its count includes its share of the bonds, so a formally empty shell has one too.", "Energies are from the valence-band top, and states are counted down to −12 eV, or −17 for Cs 5p, Pu 6d and Br 4p. A shell may have gaps between its marks, so its centre is a mean and needn't be a level. Weight in a distant band can pull a mark far out, and the centre too.", "The U lowers the filled states of the shell that it acts on and raises the empty ones, so these figures depend on its size.", "In reality the 5f states of Pu are much changed by spin–orbit coupling and by correlation, which are left out, so their figures are only a rough guide.", "The shares of the highest filled and the lowest empty state are means over any states that are degenerate with them. Those within 0.3 eV can differ, since a flatter band nearby can outweigh that state.", "The rest of the states lies in shells that aren't named, such as most elements' outer s, or in no orbital, as between the atoms. Most metals' empty p shells aren't projected on, so their neighbours' counts and shares take in part of that weight.", "The empty d shell of Cs isn't projected on, so the other atoms' shares take in part of that weight.", "The d shell of Pu is wide enough to take in part of the neighbours' states, so its weight in the filled states can be too high.", "These states are calculated without spin–orbit coupling, which would split Br 4p and Cs 5p.", "The remaining notes are on the crystal's structure and ground state.", "r²SCAN+U can choose the wrong magnetic order, or give one to a crystal that really has none."], "caution": "The crystal's structure or ground state is in some doubt; see the notes after the results.", "structure": {"cell": {"a": 7.837, "c": 9.867}, "sites": [["Cs", "1a", 0, 0, 0], ["Cs", "2d", "1/3", "2/3", 0.3044], ["Li", "2d", "1/3", "2/3", 0.8986], ["Pu", "1b", 0, 0, 0.5], ["Br", "3e", 0.5, 0, 0], ["Br", "6i", 0.1649, 0.8351, 0.6639]], "relaxed_in": "r²SCAN+U (U = 1 eV on Pu)", "starting_structure": "a calculated one from the Alexandria database"}, "values": {"filled_shells": {"Cs 5p": {"electrons_per_atom": 6.0, "centre_eV": -6.88, "lower_mark_eV": -7.0, "upper_mark_eV": -6.7}, "Pu 6d": {"electrons_per_atom": 2.4, "centre_eV": null, "lower_mark_eV": null, "upper_mark_eV": -2.0}, "Pu 5f": {"electrons_per_atom": 4.9, "centre_eV": -2.24, "lower_mark_eV": -2.8, "upper_mark_eV": -1.0}, "Br 4p": {"electrons_per_atom": 5.5, "centre_eV": -1.45, "lower_mark_eV": -2.7, "upper_mark_eV": -0.4}}, "shares_within_0.3_eV_of_the_valence_band_top_percent": {"Br 4p": 99, "the rest": 1}, "shares_within_0.3_eV_of_the_conduction_band_bottom_percent": {"Pu 5f": 81, "Br 4p": 17, "the rest": 2}, "shares_of_the_highest_filled_state_percent": {"Br 4p": 100}, "shares_of_the_lowest_empty_state_percent": {"Pu 5f": 89, "Br 4p": 10, "the rest": 1}}, "ground_state": {"method": "r²SCAN+U", "program": "dft", "energy_above_hull_meV_per_atom": 18, "magnetic_order": "antiferromagnetic"}, "notes_on_the_results": {"notes": ["Part of Pu 6d lies far down, among the s bands, which pull its lower mark down to −14.0 eV, and can pull its centre too, which comes out at −4.55 eV, so neither is given as a value.", "The highest energy at which Cs 5p holds most of the states is −6.68 eV, and the next band begins 3.10 eV above that.", "The remaining notes are on the crystal's structure and ground state.", "The ground state's moments on plutonium are the spins alone, without the orbital moments that spin–orbit coupling brings. The real moments on plutonium, and their order, may be quite different, or they may vanish.", "The spins lie 7.8 Å or more apart and hardly couple, so they would be paramagnetic at all but the lowest temperatures.", "The electrons with a U may settle in several states, and this is the lowest that a search found in this cell."]}, "run_times": {"this_property": ["r²SCAN+U single point with density of states (30 atoms, 36 k-points, 168-point k-mesh for the density of states, spin-polarised): 2.7 min on 16 vCPUs (Intel Xeon)."]}}